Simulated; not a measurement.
{"formula": "Tl3Sm2ErSe6", "space_group": "C2/m", "property": "refractive index and optical absorption", "method": {"name": "r²SCAN+rVV10 by independent particles, moved to HSE06's gap, without excitons, local fields, phonons or spin–orbit coupling", "program": "our DFT code", "known_error": "We have no test with 4f electrons held in the core, and in our tests on 54 other crystals with direct gaps over 1.2 eV, it missed the refractive index measured below the gap by 3% on average."}, "notes": ["If p, d or f levels of Tl form a band edge, spin–orbit coupling mixes them, which can brighten a weak or forbidden transition, though not one that parity forbids. The 4f electrons of Sm and Er are held in the core, so every transition from or to them is missing, and the real crystal can absorb light below these onsets.", "The onsets share the error of HSE06's gap. In our tests on six semiconductors with 4f electrons in the core, HSE06's gap was narrower than the measured one, mostly an edge of absorption, by 0.35 eV on average and by up to 0.6.", "Coordinates of k are in the reciprocal axes of the conventional cell.", "The remaining notes are on the crystal's structure and ground state.", "Sm and Er are calculated as trivalent, with their 4f electrons held in the core, so those moments and levels are left out. Their PAW files are pslibrary's, regenerated with an added f projector that was set by agreement with VASP.", "Sm's empty 4f level may really lie below the conduction band, and narrow the gap.", "The gap in r²SCAN+rVV10 is typically 20 to 30% too narrow, by our tests.", "The ground state's values with spin–orbit coupling are our DFT code's without it, plus the changes that VASP finds in r²SCAN, since our DFT code can't add it with our PAW files that hold 4f electrons in the core."], "caution": "Some of these results are doubtful; see the notes after them.", "values": {"refractive_index_at_long_wavelengths": 2.74, "electronic_permittivity": 7.53, "refractive_index_at_589_nm": 3.01, "refractive_index_at_589_nm_by_polarisation": {"along b": 2.98, "along a": 2.98, "perpendicular to the ab plane": 3.07}, "birefringence_at_long_wavelengths": 0.074, "birefringence_at_589_nm": 0.096, "abbe_number": null, "onset_of_direct_absorption_at_1_per_μm_eV": 2.74, "onset_above_band_gap_eV": 1.05, "onset_of_direct_absorption_at_10_per_μm_eV": 3.42, "direct_absorption_at_589_nm_per_μm": 0, "efficiency_of_an_ideal_solar_cell_0.5_μm_thick_by_direct_absorption_percent": 4.8}, "structure": {"cell": {"a": 7.235, "b": 12.526, "c": 8.053, "beta": 107.42}, "sites": [["Tl", "2a", 0, 0, 0], ["Tl", "4g", 0, 0.3314, 0], ["Sm", "4h", 0, 0.1665, 0.5], ["Er", "2d", 0, 0.5, 0.5], ["Se", "4i", 0.2442, 0, 0.7098], ["Se", "8j", 0.2319, 0.3372, 0.7075]], "relaxed_in": "r²SCAN+rVV10", "starting_structure": "a calculated one from the Alexandria database"}, "ground_state": {"method": "r²SCAN+rVV10", "program": "our DFT code", "energy_above_hull_meV_per_atom": 2, "magnetic_order_without_4f_moments": "none"}, "notes_on_the_results": {"notes": ["Every transition is moved up by 0.28 eV, which makes the least direct gap 2.22 eV, as in HSE06. The band gap in HSE06 is 1.69 eV, and without phonons nothing is absorbed between the two.", "The transition across r²SCAN+rVV10's least direct gap, at the zone-boundary point k = (0, 0, 0.5), is weak: its Kane energy 2|p|²/m is 0.13 eV, as a mean over polarisations. The first transition at that point whose mean Kane energy is 1 eV or more lies 1.11 eV higher.", "Direct absorption that is under 1 per μm, but can still matter in a thick piece, begins at the least direct gap of 2.22 eV.", "The polarisations' onsets lie close together: their spread, from where one reaches 1 per μm to where all do, is 0.07 eV.", "Up to 9 eV, the mean ε₂, smoothed by 0.1 eV, has peaks of 13 at 3.9 eV, 15 at 4.7 eV and 3.4 at 8.1 eV.", "The mean index rises by 0.2617 from 656 to 486 nm, for an Abbe number of 7.7, which doesn't count, since the crystal absorbs at or near those wavelengths.", "Sunlight (AM1.5G) offers 22.7 mA/cm² above the band gap of 1.69 eV, of which a film 500 nm thick on a mirror, with no reflection at its front, absorbs 3.9 by direct transitions. With only the radiative loss of a perfect absorber with that gap, a film's efficiency would be 4.8%. With so indirect a gap a real film also absorbs with a phonon's help, as silicon does, and could be far more efficient.", "Spin–orbit coupling, which is left out, narrows the least direct gap by an estimated 0.18 eV, and may move the onsets by as much. The absorption at 589 nm could then be much stronger."]}, "run_times": {"this_property": ["Our DFT code, HSE06 single point with band energies (12 atoms, 45 k-points, bands at 9 k-points): 6.0 min on 16 vCPUs (Intel Xeon).", "Our DFT code, r²SCAN+rVV10 single point with independent-particle optics (12 atoms, 48 k-points, 161 bands, k·p interpolation between the k-points): 2.1 min on 4 vCPUs (Intel Xeon).", "Our DFT code, r²SCAN+rVV10 single point with independent-particle optics (12 atoms, 48 k-points, 1 k-point for the optics, 38 empty bands): 40 s on 4 vCPUs (Intel Xeon).", "Together these used 1.8 vCPU-hours."]}}